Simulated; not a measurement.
{"formula": "Ca2PdSi3", "space_group": "Fmmm", "property": "optical response and colour of a metal", "method": {"name": "r²SCAN", "program": "dft", "known_error": "In our tests on 21 metals, its reflectance near 633 nm missed the measured one by 4 percentage points in the median, but by 19 to 28 in copper, TiN and AuAl₂, and in an earlier test by 38 in VN."}, "notes": ["The spectrum is that of independent particles, without local fields or spin–orbit coupling. The free electrons' damping isn't calculated, but taken as 0.1 eV. The transitions between bands are smeared by 0.1 eV, and their lifetimes, which would smooth peaks and dips, are left out.", "A reflectance is a flat surface's at normal incidence, and the colour is that of its mirror reflection in daylight. They and ε are means over polarisations. The film is free-standing and has that mean ε, and the sunlight is AM1.5G. The sphere is far smaller than the wavelength, and a value for a range is a mean over photon energy. The dip is the lowest clear local minimum from 390 to 750 nm, and its place is only rough.", "The lowest plasmon is taken as the first energy at which ε₁ rises through zero with an ε₂ under 2, or under 5 if that zero is sharp. The strongest peak of energy loss can lie far higher. Over 8 eV ε₁ often grazes zero, so the plasmon can be many eV wide, and another zero could have counted. Its energy hasn't been tested against measurement."], "values": {"unscreened_plasma_energy_of_free_electrons_eV": 3.27, "least_unscreened_plasma_energy_over_polarisations_eV": 2.21, "polarisation_of_plasmon_and_onset": "along c", "lowest_plasmon_eV": 14.28, "interband_onset_eV": null, "reflectance_percent": {"450 nm": 38, "550 nm": 40, "633 nm": 40, "650 nm": 40}, "permittivity_at_633_nm": {"ε1": 6.2, "ε2": 13}, "dip_in_reflectance": {"wavelength_nm": 420, "reflectance_percent": 37}, "interband_ε2": {"0.5 eV": 47, "0.75 eV": 23, "1 eV": 11, "1.25 eV": 8.8, "1.5 eV": 9.1, "2 eV": 13, "3 eV": 10, "5 eV": 5.9}, "colour_CIELAB": {"L*": 70, "a*": -1, "b*": 2, "C*": 2}, "sunlight_absorbed_by_an_opaque_piece_percent": 56, "daylight_through_a_10_nm_film_percent": 35, "width_of_hyperbolic_range_eV": 0.0, "absorption_of_a_small_sphere_in_water_um2_per_um3": {"400 to 700 nm": 14, "700 to 1350 nm": 8.5}, "mean_interband_ε2_from_800_to_2500_nm": 17}, "structure": {"cell": {"a": 8.188, "b": 8.584, "c": 14.185}, "sites": [["Ca", "8f", 0.25, 0.25, 0.25], ["Ca", "8h", 0, 0.2461, 0], ["Pd", "8i", 0, 0, 0.1672], ["Si", "8i", 0, 0, 0.3345], ["Si", "16n", 0.2484, 0, 0.4171]], "relaxed_in": "r²SCAN", "starting_structure": "a calculated one from the Open Quantum Materials Database"}, "ground_state": {"method": "r²SCAN", "program": "dft", "energy_above_hull_meV_per_atom": 13, "magnetic_order": "none"}, "notes_on_the_results": {"notes": ["The free electrons' plasma energy is 3.27 eV (3.6 along a, 2.2 along b and 3.8 along c). The plasmon is given for light polarised along c, where the crystal conducts best. That polarisation's ε₁ first rises through zero at 1.32 eV, but with an ε₂ of 9.6 that is too damped to count as a plasmon. The lowest zero that is sharp, or has little loss, is the plasmon at 14.28 eV.", "Up to 8 eV, the mean ε₂ of the transitions between bands has local peaks of 13 at 2.1 eV and 15 at 3.6 eV. For light polarised along c, the ε₂ of the transitions between bands is already over 1 at 0.3 eV, the lowest energy that is looked at, so no onset is given. A clear window, in which it stays under 1 just above the plasmon, is looked for only where the plasmon lies under 5 eV.", "At 633 nm, by axis, ε is 4.9 + 15i along a, 6.5 + 7.0i along b and 7.1 + 17i along c. Depending on the polarisation, it reflects 44% along a, 30% along b and 46% along c, a contrast of 16 points.", "Between 0.5 and 5 eV, a small sphere of it in water absorbs with its most prominent peak at 1.32 eV, where its cross-section for each volume is 11 μm² per μm³ and ε is −0.18 + 9.6i for the polarisation that absorbs most. By 5 eV that cross-section has risen further, to 80. The sphere's plasmon needs ε₁ near −3.5 and a small ε₂.", "From 3.58 eV to 7.07 eV, ε₁ is negative for one polarisation and positive for another, and that is the widest of several such stretches. But to count as hyperbolic it has to be larger in size than ε₂ in both, and no such range is 0.05 eV wide. Within that stretch it comes nearest at 6.16 eV, where ε is −1.6 + 5.4i along a, 2.1 + 6.0i along b and −2.4 + 5.7i along c.", "The remaining notes are on the crystal's structure and ground state.", "The crystal lies 13 meV per atom above another structure of this formula, one built by analogy with a form of Ca₂PdGe₃, in space group P6/mmm."]}, "run_times": {"this_property": ["r²SCAN single point with independent-particle optics (12 atoms, 243 k-points, 102 empty bands, k·p interpolation between the k-points): 29 min on 4 vCPUs (AMD EPYC)."]}}